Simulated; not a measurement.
{"formula": "GdRh", "space_group": "Pm-3m", "property": "sound speeds, the Debye temperature, and rough estimates of the thermal conductivity", "method": {"name": "Christoffel's equation for sound, starting from the crystal as relaxed in r²SCAN", "program": "dft", "run_in": "r²SCAN", "by_quantity": ["Debye temperature, longitudinal speed of sound, transverse speed of sound: r²SCAN, from the elastic constants"], "in_general": "The elastic constants, from strained cells in the ground state's own method, give the speeds and the Debye temperature. Cahill's model gives the conductivity of a glass, and Slack's formula a rough one for the crystal, with no scattering calculated and the anharmonicity guessed from Poisson's ratio. In our test on 51 measured crystals, with r²SCAN's elastic constants, Slack's was typically off by a factor of 2.6, either way. The ground state's own program gives the stresses. Our own scripts fit the elastic constants to them, and apply the published formulas."}, "values": {"longitudinal_sound_speed_of_a_polycrystal_in_km/s": 3.8, "shear_sound_speed_of_a_polycrystal_in_km/s": 1.76, "Debye_mean_of_the_sound_speeds_in_km/s": 1.99, "highest_sound_speed_in_any_direction_in_km/s": 3.84, "lowest_sound_speed_in_any_direction_in_km/s": 1.72, "acoustic_impedance_of_a_polycrystal_in_MRayl": 40.1, "Debye_temperature_from_the_elastic_constants_in_K": 216, "least_lattice_thermal_conductivity_at_300_K_by_Cahill's_model_in_W/(m_K)": 0.52, "lattice_thermal_conductivity_at_300_K_by_Slack's_formula_in_W/(m_K)": null}, "structure": {"cell": {"a": 3.447}, "sites": [["Gd", "1a", 0, 0, 0], ["Rh", "1b", 0.5, 0.5, 0.5]], "relaxed_in": "r²SCAN", "starting_structure": "a measured one from the Crystallography Open Database"}, "notes_on_the_results": {"notes": ["Sound, from the elastic constants by the DFT code's r²SCAN: in a polycrystal 3.80 km/s lengthwise and 1.76 in shear, from a bulk modulus of 109 GPa, a shear modulus of 32.8 GPa and a density of 10.55 g/cm³. Its acoustic impedance is 40.1 MRayl.", "The three waves' speeds in km/s are 3.84, 1.72 and 1.72 along a. Over all directions they range from 1.72 to 3.84.", "Debye temperature: 216 K, from a mean speed of 1.99 km/s, which is over the single crystal's directions and weights the slowest waves most.", "Cahill's model gives 0.52 W/(m K) at 300 K for the conductivity that its lattice would have as a glass, which is roughly the least that it could have.", "In r²SCAN it is a metal, whose electrons carry and scatter heat, so Slack's estimate is left out."]}, "run_times": {"this_calculation": ["r²SCAN relaxation in a fixed cell for the elastic constants, 3 runs (2 atoms, 24×24×24 k-mesh, spin-polarised, 1 step): 22 to 99 s each on 16 vCPUs (Intel Xeon), summing to 3.5 min."]}}